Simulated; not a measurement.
{"formula": "BaPb2P2", "space_group": "R-3m", "property": "relaxed structure and formation energy", "method": {"name": "r²SCAN+rVV10", "program": "dft", "known_error": "On layered crystals in our tests, it missed measured formation enthalpies by 0.08 eV per atom and volumes by 1.9% on average. Its competing phases and elements may have used any of our builds. Put on one zero, their energies agreed within 0.13 meV per atom in nine of ten, but about one magnetic run in fifty ended in another state."}, "notes": ["A learned potential took the relaxation's first steps, and DFT finished it. No distortion of lower symmetry was looked for, except any that an order of spins or orbitals brings, so the crystal may be unstable against one.", "The hull is built from a list of measured and predicted phases of these elements, in the same method. Most of those were relaxed by a learned potential and then loosely by DFT, which in a few left the potential's cell as it was.", "Without spin–orbit coupling, which lowers free atoms of Tl, Pb, Bi and Po, the cohesive energy is too high.", "The formation energy is relative to bcc Ba, fcc Pb and black P (measured enthalpies usually start from red P or else from white P, which lies higher).", "Our list of phases has no other structure of this formula, so none was compared.", "Without spin–orbit coupling, the gap in r²SCAN+rVV10 of a compound of Pb, Bi or Po can be far wider than the real one, as it is in PbTe and Bi₂Te₃.", "With spin–orbit coupling a gap in r²SCAN+rVV10 is usually too narrow, so it needn't be nearer the real one than the gap without."], "caution": "Some of these results are doubtful; see the notes after them.", "structure": {"cell": {"a": 4.255, "c": 28.642}, "sites": [["Ba", "3a", 0, 0, 0], ["Pb", "6c", 0, 0, 0.2144], ["P", "6c", 0, 0, 0.405]], "relaxed_in": "r²SCAN+rVV10", "before_relaxation": {"source": "a calculated one from the Alexandria database", "space_group": "R-3m", "cell": {"a": 4.299, "c": 29.219}, "sites": [["Ba", "3a", 0, 0, 0], ["Pb", "6c", 0, 0, 0.2162], ["P", "6c", 0, 0, 0.4038]]}}, "values": {"formation_energy_eV_per_atom": -0.635, "energy_above_hull_meV_per_atom": 0, "cohesive_energy_eV_per_atom": 3.74, "band_gap_eV": 0.24, "gap_is_direct": true, "least_direct_gap_eV": 0.24, "density_g_per_cm3": 6.81, "volume_Å3_per_atom": 29.93, "magnetic_order": "none", "formation_energy_with_spin_orbit_eV_per_atom": -0.588, "band_gap_with_spin_orbit_eV": 0.0, "states_at_fermi_level_with_spin_orbit_per_eV_per_atom": null, "dimensions_of_bonding": 2, "is_polar": false, "nearest_neighbours_Å": {"Pb–P": 2.81, "Ba–P": 3.2}, "neighbours": {"Ba": "6 P at 3.20 Å [BaP₆ octahedron, angles 83 to 97°]", "Pb": "3 P at 2.81 Å [PbP₃ trigonal pyramid]", "P": "3 Pb at 2.81 Å and 3 Ba at 3.20 Å"}, "shortest_distances_of_other_pairs_Å": {"Pb–Pb": 3.68}, "lowest_mixture_of_other_formulas": [{"formula": "BaP2", "space_group": "P2_1/c", "share_of_atoms": 0.6, "formation_energy_eV_per_atom": -1.016, "structure_is_from": "the Materials Project"}, {"formula": "Pb", "share_of_atoms": 0.4}], "energy_above_that_mixture_meV_per_atom": -25}, "notes_on_the_results": {"notes": ["The values with spin–orbit coupling rest on a further run, with no atom moved. All the others leave it out. In our tests on four compounds of Pb, formation energies lay 0.12 eV per atom below measured enthalpies on average without the coupling, and 0.03 below with it. Its states at the Fermi level have no value with spin–orbit coupling, since the mesh of k-points doesn't resolve so few.", "With a gap as narrow as this crystal's, r²SCAN+rVV10 can put the wrong valley lowest, as it does in Ge.", "Through its 6 P, Ba shares edges with 6 Ba and 6 Pb, and corners with 6 Pb. Through its 3 P, Pb shares edges with 3 Ba, and corners with 3 Ba and 6 Pb (Pb–P–Pb 99°).", "The strongest bonds, judged by their lengths, form layers, and the shortest contact between those is Pb–Pb at 3.68 Å.", "The relaxed crystal is itself among the listed phases, one from Alexandria.", "No moments survive from a start with parallel spins.", "The band gap is direct, at Γ.", "With spin–orbit coupling any gap is at most 0.05 eV."]}, "run_times": {"relaxation_and_ground_state": ["The learned potential PET-MAD, first guess at the structure, which DFT may not use (5 atoms): 11 s on 4 vCPUs (AMD EPYC).", "r²SCAN+rVV10 single point, 4 runs (5 atoms): from 4 s (100 k-points) to 6 s (64 k-points, spin-polarised) on 4 vCPUs (Intel Xeon), summing to 20 s.", "r²SCAN+rVV10 relaxation (5 atoms, 121 k-points, 6 steps): 10 s on 4 vCPUs (Intel Xeon).", "r²SCAN+rVV10 relaxation (5 atoms, 338 k-points, 5 steps): 24 s on 16 vCPUs (Intel Xeon).", "r²SCAN+rVV10 single point with band energies, 3 runs (5 atoms, 200 k-points): from 6 s (bands at 3 k-points) to 12 s (bands at 88 k-points) on 4 vCPUs (Intel Xeon), summing to 25 s.", "r²SCAN+rVV10+SOC single point with band energies (5 atoms, 100 k-points, bands at 8 k-points): 9 s on 4 vCPUs (Intel Xeon).", "r²SCAN+rVV10+SOC single point with density of states (5 atoms, 121 k-points, 968-point k-mesh for the density of states): 37 s on 16 vCPUs (Intel Xeon).", "Together these used 21 vCPU-minutes."]}}